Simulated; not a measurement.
{"formula": "Ba6Pt2Zn", "space_group": "P-31m", "property": "magnetic ground state among collinear orders", "method": {"name": "r²SCAN", "program": "dft", "known_error": "On metals with no moment on V to Ni or in an f shell in our tests, it told rightly whether a magnet has a net moment or is an antiferromagnet in 4 of 7, gave moments to 7 of 18 that have no magnetic order, and made weak magnets' moments several times too large. Its competing phases and elements may have used any of our builds. Put on one zero, their energies agreed within 0.13 meV per atom in nine of ten, but about one magnetic run in fifty ended in another state."}, "notes": ["The moments are spins alone, and a site's is that within a sphere whose radius is about 0.4 of its atom's shortest bond.", "The values with spin–orbit coupling rest on a further run, with no atom moved and the spins started along c. All the others leave it out."], "caution": "Some of these results are doubtful; see the notes after them.", "structure": {"cell": {"a": 8.002, "c": 7.606}, "sites": [["Ba", "6k", 0.35, 0, 0.231], ["Pt", "2c", "1/3", "2/3", 0], ["Zn", "1b", 0, 0, 0.5]], "relaxed_in": "r²SCAN", "starting_structure": "a calculated one from the Alexandria database"}, "values": {"magnetic_order": "ferromagnetic", "kind_of_order_is_decided_in_this_method": true, "net_moment_μB_per_formula_unit": 0.07, "magnetisation_T": 0.002, "site_moments_μB": {"Zn": 0.08}, "spin_polarisation_at_fermi_level_percent": -3, "with_spin_orbit": {"net_spin_moment_μB_per_formula_unit": 0.11}, "without_it_on_the_same_k_points": {"net_spin_moment_μB_per_formula_unit": 0.11}, "list_of_orders": [{"order": "parallel spins", "energy_meV_per_magnetic_atom": 0}, {"order": "no moments", "energy_meV_per_magnetic_atom": 13.2}]}, "ground_state": {"method": "r²SCAN", "program": "dft", "energy_above_hull_meV_per_atom": 36}, "notes_on_the_results": {"notes": ["By their coarse meshes of k-points, the list's energies can be several meV off.", "The polarisation is averaged over about 0.1 eV, and is negative since it favours the minority spin.", "DFT often gives a metal weak moments that the real one lacks, so this one's may not be real.", "This is the lowest state found from five collinear starts. The list's distances and energies, per Zn, are from rougher runs with fewer k-points, on the structure relaxed from parallel spins. With the two compared states relaxed and with the full k-points, the best other state lies 7.7 meV per Zn higher."]}}